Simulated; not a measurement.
{"formula": "CuGaTeS", "space_group": "I2_12_12_1", "property": "surface energy and band edges", "of": {"face": "(0 1 1)", "terminations": ["S, with Ga at 0.65 Å beneath it as cut", "Cu, with Te at 0.51 Å beneath it as cut"]}, "method": {"name": "r²SCAN on a slab, with HSE06 for the band edges that are marked so", "program": "dft", "known_error": "In our tests on ten faces, ionisation energies were on average 0.4 eV off in HSE06 and 0.8 in r²SCAN, and up to 1.1 and 1.7 too low (MgO), and seven faces' affinities 0.3 and 0.4 eV off on average, and up to 0.9 and 1.2; the surface energy is untested."}, "notes": ["The cut breaks 5.6 Cu–S (2.33 Å), 2.8 Cu–Te (2.57 Å) and 2.8 Ga–Te (2.59 Å) bonds per nm², for the two new faces together.", "The slab's two sides differ, so its energy and stress are their means, and any pair of numbers is in the order of the terminations.", "The slab is bare and stoichiometric. A learned potential (PET-OMat) chose its cut and starting positions, from which r²SCAN relaxed it, with its middle held. A reconstruction may have been missed.", "The values leave out spin–orbit coupling.", "The remaining notes are on the crystal's structure and ground state.", "r²SCAN puts Cu's and Ag's filled d levels too high, so such a compound's gap is typically 0.6 to 1.1 eV too narrow, and can close."], "caution": "Some of these results are doubtful; see the notes after them.", "structure": {"cell": {"a": 5.652, "b": 5.713, "c": 11.261}, "sites": [["Cu", "4c", 0, 0.25, 0.0992], ["Ga", "4c", 0, 0.25, 0.6142], ["Te", "4a", 0.2303, 0, 0.25], ["S", "4b", 0.25, 0.5079, 0]], "relaxed_in": "r²SCAN", "starting_structure": "a calculated one from the Open Quantum Materials Database", "slab": {"atoms": 32, "thickness_A": 20.4, "surface_cell": {"a": 5.65, "b": 6.92, "gamma": 65.9}}}, "values": {"mean_surface_energy_J_per_m2": 0.34, "ionisation_energy_eV": [5.24, 4.84], "electron_affinity_eV": [4.56, 4.16], "ionisation_energy_hse06_eV": [5.67, 5.29], "electron_affinity_hse06_eV": [4.35, 3.97], "mean_tensile_surface_stress_averaged_over_directions_N_per_m": 0.2, "outer_atoms_move_out_from_slab_middle_A": [{"S": -0.3}, {"Cu": -0.85}]}, "ground_state": {"method": "r²SCAN", "program": "dft", "energy_above_hull_meV_per_atom": 66, "magnetic_order": "none"}, "notes_on_the_results": {"notes": ["Relaxing moves Cu atoms by up to 1.2 Å, so the values are of a face that has rearranged, and may no longer end as it was cut."]}, "run_times": {"this_property": ["The learned potential PET-OMat, first guess at the structure, which DFT may not use (8 atoms): 9 s on 4 vCPUs (Intel Xeon).", "The learned potential PET-OMat, screening and relaxations of candidate slabs, 3 runs (at most 128 atoms): from 48 s (1 face) to 4.7 min (14 faces) on 16 vCPUs, summing to 6.6 min.", "r²SCAN single point, 15 runs: from 16 s (24 atoms, 25 k-points, cell with vacuum) to 4.5 min (64 atoms, 48 k-points, cell with vacuum) on 16 vCPUs (AMD EPYC), summing to 15 min.", "r²SCAN single point, 6 runs: from 17 s (8 atoms, 175 k-points) to 32 s (24 atoms, 9 k-points, cell with vacuum) on 4 vCPUs (AMD EPYC), summing to 2.5 min.", "r²SCAN relaxation in a fixed cell, 6 runs (16 k-points, cell with vacuum): from 26 s (24 atoms, 6 steps) to 50 s (40 atoms, 6 steps) on 16 vCPUs (AMD EPYC), summing to 3.4 min.", "r²SCAN single point with band energies, 3 runs (25 k-points, cell with vacuum): from 50 s (32 atoms, bands at 29 k-points) to 77 s (40 atoms, bands at 20 k-points) on 16 vCPUs (AMD EPYC), summing to 3.3 min.", "r²SCAN single point with band energies, 2 runs (8 atoms, bands at 1 k-point): 10 s (75 k-points) and 12 s (5×5×5 k-mesh) on 4 vCPUs (AMD EPYC).", "HSE06 single point with band energies (8 atoms, 75 k-points, bands at 2 k-points): 25 s on 16 vCPUs (AMD EPYC).", "HSE06 single point, 3 runs (24 atoms, 9 k-points, cell with vacuum): 63 to 68 s each on 16 vCPUs (AMD EPYC), summing to 3.2 min.", "Together these used 8.6 vCPU-hours.", "These runs were for 4 cuts of its faces together."]}}